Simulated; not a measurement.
{"formula": "Nb6Zn7", "space_group": "R-3m", "property": "plasma frequency and Fermi velocity", "method": {"name": "r²SCAN", "program": "The DFT code and BoltzTraP2 26.3.1", "known_error": "In our tests on 28 metals, its plasma frequencies missed the measured ones by 13% in the median and were mostly too high, most of all in the magnets Fe and FeSn, at 1.7 and 2.6 times the measured."}, "notes": ["BoltzTraP2 interpolated the bands from 2128 irreducible k-points. The sums over the Fermi surface are at 300 K, without spin–orbit coupling. The plasma frequency is Drude's, unscreened. All electrons are taken to have one mean free path λ, which isn't calculated. Correlations that make electrons heavier are left out."], "values": {"plasma_frequency_eV": 2.28, "rms_fermi_velocity_1e5_m_per_s": 3.14, "resistivity_times_mean_free_path_1e-16_ohm_m2": 32.4, "lowest_plasma_frequency_eV": 2.02, "highest_plasma_frequency_eV": 2.73, "resistivity_times_mean_free_path_along_best_axis_1e-16_ohm_m2": 25.0, "resistivity_times_mean_free_path_along_worst_axis_1e-16_ohm_m2": 37.9}, "structure": {"cell": {"a": 5.049, "c": 27.27}, "sites": [["Nb", "6c", 0, 0, 0.1648], ["Nb", "6c", 0, 0, 0.3508], ["Nb", "6c", 0, 0, 0.4554], ["Zn", "3a", 0, 0, 0], ["Zn", "18h", 0.1641, 0.8359, 0.7419]], "relaxed_in": "r²SCAN", "starting_structure": "a calculated one from the Materials Project"}, "ground_state": {"method": "r²SCAN", "program": "dft", "energy_above_hull_meV_per_atom": 0, "magnetic_order": "none"}, "notes_on_the_results": {"notes": ["The plasma frequency is 2.02 eV in the ab plane and 2.73 along c, with a root mean square of 2.28.", "The resistivity times λ is 37.9 × 10⁻¹⁶ Ω m² in the ab plane and 25.0 along c, with a harmonic mean of 32.4."]}, "run_times": {"this_property": ["r²SCAN single point with band energies, 10 runs (13 atoms, 256 k-points): from 8 s (bands at 50 k-points) to 35 s (bands at 1,064 k-points) on 16 vCPUs, summing to 3.0 min.", "BoltzTraP2, band interpolation and Boltzmann transport, 5 runs (13 atoms): from 4 s (7 bands, 50 irreducible k-points) to 35 s (7 bands, 2,128 irreducible k-points) on 4 vCPUs (AMD EPYC), summing to 54 s.", "Together these used 52 vCPU-minutes."]}}